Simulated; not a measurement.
{"formula": "Mg4(CN2)N2", "space_group": "Pnma", "property": "orbital make-up of the electronic states", "method": {"name": "r²SCAN, with Löwdin's projections of the states", "program": "our DFT code", "known_error": "In our tests on 61 crystals, our DFT code and VASP agreed within 0.05 eV on a centre and 1 point on a share nine times in ten, but another choice of orbitals often changes a share by 10 to 60% of itself, and typically moves a centre by 0.1 eV, or by 0.3 for an early metal's d and 0.7 for a metal's p."}, "notes": ["Our DFT code projects the states on free atoms' orbitals, made orthogonal by Löwdin's method, and our own script averages over energy, so counts and shares are approximate.", "A shell's centre is the mean energy of the middle 80% of its filled states, over all its element's atoms, and its marks are the means around their 10% and 90% points. Its count includes its share of the bonds, so a formally empty shell has one too.", "What a shell has below the lowest energy that is counted, as in the 2s bands of N, O and F, is left out, so its count can be short.", "Energies are from the valence-band top, and states are counted down to −12 eV. A shell may have gaps between its marks, so its centre is a mean and needn't be a level. Weight in a distant band can pull a mark far out, and the centre too.", "The shares of the highest filled and the lowest empty state are means over any states that are degenerate with them. Those within 0.3 eV can differ, since a flatter band nearby can outweigh that state.", "The remaining notes are on the crystal's structure and ground state.", "The gap in r²SCAN is typically 20 to 30% too narrow, by our tests."], "caution": "Some of these results are doubtful; see the notes after them.", "values": {"filled_shells": {"C 2p": {"electrons_per_atom": 2.0, "centre_eV": -6.87, "lower_mark_eV": -7.8, "upper_mark_eV": -5.3}, "N 2p": {"electrons_per_atom": 4.6, "centre_eV": -3.12, "lower_mark_eV": -7.3, "upper_mark_eV": -0.8}}, "shares_within_0.3_eV_of_the_valence_band_top_percent": {"N 2p": 96, "the rest": 4}, "shares_within_0.3_eV_of_the_conduction_band_bottom_percent": {"N 2p": 6, "C 2p": 2, "the rest": 92}, "shares_of_the_highest_filled_state_percent": {"N 2p": 97, "the rest": 3}, "shares_of_the_lowest_empty_state_percent": {"N 2p": 2, "the rest": 97}}, "structure": {"cell": {"a": 10.144, "b": 3.172, "c": 12.455}, "sites": [["Mg", "4c", 0.1062, 0.25, 0.0495], ["Mg", "4c", 0.1451, 0.25, 0.6376], ["Mg", "4c", 0.3641, 0.25, 0.3405], ["Mg", "4c", 0.3834, 0.25, 0.7377], ["C", "4c", 0.1186, 0.25, 0.4255], ["N", "4c", 0.0181, 0.25, 0.3697], ["N", "4c", 0.0193, 0.25, 0.8871], ["N", "4c", 0.2216, 0.25, 0.4768], ["N", "4c", 0.2438, 0.25, 0.2022]], "relaxed_in": "r²SCAN", "starting_structure": "a calculated one from the Alexandria database"}, "ground_state": {"method": "r²SCAN", "program": "our DFT code", "energy_above_hull_meV_per_atom": 77, "magnetic_order": "none"}, "notes_on_the_results": {"notes": ["The rest of the states lies in shells that aren't named, such as most elements' outer s, or in no orbital, as between the atoms. At the conduction-band bottom it is so large that the named shells are a poor description. Most metals' empty p shells aren't projected on, so their neighbours' counts and shares take in part of that weight."]}, "run_times": {"this_property": ["Our DFT code, r²SCAN single point with density of states (36 atoms, 72 k-points, 540-point k-mesh for the density of states): 1.7 min on 16 vCPUs (Intel Xeon)."]}}